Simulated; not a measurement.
{"film": "amorphous In–Ga–Zn oxide (In:Ga:Zn = 3:1:2)", "defect": "one added H", "method": "Plane-wave PAW DFT in VASP 6.6.1, with the potentials In_d, Ga_d_GW, Zn, O and H, at 450 eV, in a periodic amorphous cell of about 72 metal atoms, made self-consistent at the one k-point (¼, ¼, ¼). Each run begins with a rough one in PBEsol, which in a charged cell gives a BRMIX warning, as it starts from neutral atoms. Every run is a single point at a structure that r²SCAN relaxed in our DFT code, in a cell that a learned potential had quenched. A defect's structure is a minimum from a search about one site. It needn't be the lowest there, nor its charge the stable one. The cell has one defect for about 100 O, and a uniform background cancels any charge. Its O are matched to the perfect film's by the least movement, which also names any vacant site, and a distance from the defect is from the nearest of that site and its H. r²SCAN and LAK are meta-GGAs, and HSE06 is a screened hybrid. A quadrupole coupling, as NMR sees it, is C_Q = eQV_zz/h, where V_zz is the largest principal value in size of the electric field gradient at the nucleus, with the atoms at rest and no spin. η is that tensor's asymmetry, from 0 to 1, and near 1 the sign of C_Q means little. Q is 2.85783 for ²H, −25.58 for ¹⁷O, 772 for ¹¹⁵In, 107 for ⁷¹Ga and 122 for ⁶⁷Zn, in mb (Pyykkö, Mol. Phys. 116, 1328, 2018), the last good to 8%. The cores are frozen, so their polarisation is left out. The atoms described are any H, any hydroxyl's O, the nearest metal to any H on metal and, where electrons are trapped, the nearby metal or pair of metals whose spheres gain most s electrons in r²SCAN. Beside an H, those must also match the metals that hold the electrons in our DFT code. If that leaves no O or no metal, the most changed one is added, which is that within 4 Å whose 1s level the defect moves most, up or down. In, Ga and Zn count as bonded to O within 2.65, 2.35 and 2.5 Å, and to H within 2.45, 2.2 and 2.25, and H to O within 1.3.", "film's_making": "The film is modelled by 7 cubic, periodic and stoichiometric cells of 168 atoms, with no surface and no hydrogen of their own. A learned potential cooled each from a melt, at 10 K/ps from 1,900 to 700 K, at no pressure. 1 more of this film's cells was dropped for beginning to crystallise. r²SCAN relaxed the cells to zero pressure, though a cube keeps a shear stress of about 1 GPa, and aged them: it put a vacancy (neutral, and +2) or a proton at each O, or a hydride beside each metal atom, relaxed, undid that and relaxed again, and kept any form that was over 0.04 eV lower with no O–O or metal–metal bond. A wider search can still find lower ones. A sputtered or ALD film isn't made so, and its structure may differ.", "known_errors": "Against PySCF's r²SCAN with all electrons in 11 small molecules, the gradients at In, Ga and Zn were on average 10 to 12% too small with the usual potentials, and 2 to 4% with semicore ones, which free the next s and p shells. With either they were about 4% too small at O, and 3% too large at H. In four cells of amorphous InGaZnO₄, semicore potentials raised In's by 10%, Ga's by 9% and Zn's by 4%. No value here is corrected for that. In five defects' cells with the usual potentials, a cutoff of 600 eV or four k-points moved an element's in r²SCAN by under 1% on average. No larger cell was tried, and no second code has repeated a film.", "lab_check": "Against seven measured couplings of Zn, Ga and O in crystalline oxides and hydroxides, r²SCAN's median miss was 20%, which misses our bar of 15%, LAK's 20% and HSE06's 18%. r²SCAN's were 20 to 26% too small at three Ga, 43% at the one Zn, and up to 17% too large at three O. With semicore potentials, which we tried afterwards, its median miss was 18%. We found none at In or H, or in a film.", "series": "Quadrupole couplings: added H atoms in amorphous In–Ga–Zn oxide (In:Ga:Zn = 3:1:2)", "cell": {"name": "cell 5, site 82", "atoms_with_no_defect": "In36 Ga12 Zn24 O96", "side_Å": 13.01, "film's_density_g/cm³": 6.19}, "charge": "−1", "hydrogen_is": "H on metal", "atoms_within_4_Å_of_the_defect_or_described_below,_by_their_numbers_in_this_cell,_xyz_in_Å": "H 168: 0.00 0.00 0.00; Ga 42: 0.21 -1.56 -0.11; In 13: -0.22 1.75 -1.38; O 87: -2.16 1.48 -0.36; O 122: -0.13 -1.72 -2.00; O 82: 1.23 2.38 -0.06; O 119: 0.89 -0.99 2.40; O 100: -1.03 -2.68 0.69; O 130: 1.85 -2.34 0.11; O 134: 1.54 1.01 -2.48; Zn 71: -3.16 -0.23 0.17; Zn 68: -0.94 -1.74 2.64; Zn 50: 1.47 -0.90 -2.87; In 1: 2.96 1.45 -0.94; O 151: -1.54 1.01 -2.94; O 80: -2.71 -0.94 2.00; In 30: 0.52 0.76 3.42; Zn 54: -2.25 2.52 1.18; O 128: -1.08 2.00 2.79; O 145: 3.72 -0.10 0.29; In 34: -2.10 -0.98 -2.96; O 101: -3.20 -1.56 -1.28; In 35: 2.81 -1.93 1.92", "about_this_form": ["This form came from a search for H on metal, which usually isn't the lowest at this charge: in r²SCAN a hydroxyl beside a metal–metal bond is often lower."], "nuclei": [{"nucleus": "²H of atom 168", "is": "an H on metal", "neighbours_(and_how_many_O_each_metal_has)": "Ga at 1.58 Å (3 O), In at 2.24 Å (5 O); nearest O at 2.64 and 2.64 Å", "C_Q_MHz": {"r²SCAN": 0.078, "LAK": 0.082, "HSE06": 0.079}, "η": {"r²SCAN": 0.11, "LAK": 0.11, "HSE06": 0.12}}, {"nucleus": "¹⁷O of atom 119", "is": "the most changed O within 4 Å", "neighbours_(and_how_many_O_each_metal_has)": "Zn at 1.99 Å (5 O), In at 2.06 Å (5 O), In at 2.19 Å (6 O)", "from_the_defect_Å": 2.74, "in_the_perfect_film": "Ga at 1.89 Å (4 O), Zn at 2.02 Å (5 O), In at 2.10 Å (5 O)", "moved_from_there_Å": 0.52, "in_the_perfect_film_in_r²SCAN": {"C_Q_MHz": -4.24, "η": 0.34}, "C_Q_MHz": {"r²SCAN": 4.76, "LAK": 4.37, "HSE06": 5.03}, "η": {"r²SCAN": 0.39, "LAK": 0.37, "HSE06": 0.42}}, {"nucleus": "⁷¹Ga of atom 42", "is": "the nearest metal to an H on metal", "neighbours": "O at 1.83, 1.86 and 1.93 Å; H at 1.58 Å; nearest metal Zn at 2.98 Å", "from_the_defect_Å": 1.58, "in_the_perfect_film": "O at 1.83, 1.84, 1.87 and 1.89 Å; nearest metal Zn at 2.83 Å", "moved_from_there_Å": 0.41, "in_the_perfect_film_in_r²SCAN": {"C_Q_MHz": 15.2, "η": 0.65}, "C_Q_MHz": {"r²SCAN": -21.1, "LAK": -21.0, "HSE06": -21.5}, "η": {"r²SCAN": 0.78, "LAK": 0.82, "HSE06": 0.81}}], "other_atoms_within_4_Å": {"columns": "the atom (and its neighbours), its distance from the defect in Å, C_Q in MHz in the perfect film in r²SCAN, the same here in r²SCAN, LAK and HSE06, and η here in r²SCAN", "rows": ["In 13 (5 O and 1 H, was 6 O) 2.24 -203 -236 -235 -249 0.78", "O 87 (InZn3) 2.64 1.75 2.39 2.23 2.49 0.39", "O 122 (In2GaZn, was InGaZn) 2.64 -3.48 1.49 1.42 1.53 0.56", "O 82 (In3) 2.68 5.03 5.29 4.85 5.60 0.58", "O 100 (GaZn3) 2.96 -3.87 -3.76 -3.63 -3.90 0.94", "O 130 (InGaZn) 2.99 3.96 3.85 3.60 4.04 0.75", "O 134 (In3Zn) 3.09 1.96 1.60 1.54 1.61 0.94", "Zn 71 (4 O) 3.18 -4.6 -7.3 -7.4 -7.4 0.52", "Zn 68 (5 O) 3.30 -8.2 -10.1 -10.3 -10.4 0.98", "Zn 50 (4 O) 3.35 16.8 22.6 23.2 23.0 0.51", "In 1 (6 O) 3.42 -183 -181 -179 -192 0.71", "O 151 (In2Zn2) 3.47 -2.74 -2.33 -2.19 -2.44 0.45", "O 80 (InGaZn2) 3.49 2.88 2.83 2.78 2.77 0.38", "In 30 (5 O) 3.54 176 197 -194 -210 0.99", "Zn 54 (4 O) 3.58 -27.6 -27.2 -27.5 -28.8 0.34", "O 128 (In2Zn2) 3.60 2.34 2.55 2.23 2.80 0.09", "O 145 (In3Ga) 3.73 3.68 3.62 3.33 3.85 0.43", "In 34 (5 O, was 4 O) 3.76 292 244 243 256 0.79", "O 101 (InZn3) 3.78 -3.11 2.91 2.75 -3.05 0.94", "In 35 (6 O, was 5 O) 3.91 -301 -190 -188 -199 0.50"]}, "run_times": ["r²SCAN ground state, with core levels and field gradients, in VASP, 2 runs (168 to 169 atoms): 627 to 880 s each on 16 vCPUs (AMD EPYC).", "LAK ground state, with core levels and field gradients, in VASP (169 atoms): 1,034 s on 16 vCPUs (AMD EPYC).", "HSE06 ground state, with core levels and field gradients, in VASP (169 atoms): 3,097 s on 16 vCPUs (Intel Xeon)."]}